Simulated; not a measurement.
{"material": "4 layers of InSe, stacked as AbbA CaaC AbbA BaaB", "series": ["4 layers of InSe: the stacking changes"], "method": "Plane-wave PAW DFT in VASP, with static nuclei and a dipole correction, for a free-standing stack. It's relaxed in r²SCAN+rVV10 at 380 eV and 9×9 k-points, and again in each of rev-vdW-DF2, optB86b-vdW and LDA, on that method's own lattice. The lattice is the lone layer's. HSE06-D3(BJ) gives single points on the r²SCAN+rVV10 structures, at 350 eV and 6×6 k-points. Levels are generalised Kohn–Sham ones, on the mesh and the lines of symmetry, or for HSE06 on its mesh and at the main method's edges and valleys. Spin–orbit coupling is left out unless it's named, and starts with spin were tried in r²SCAN+rVV10. Each layer's type of structure is assumed, and it may never have been made in that form. The stacking is chosen, and keeps its threefold symmetry. It needn't be the lowest. The FFT grids are set by hand, so that compared runs share them, and VASP warns wherever one is under its accurate size.", "definitions": "A stacking's letters are its planes' sites from the bottom, with capitals for the anions and a space between layers. Two layers are parallel if the sites run the same way from the first plane of each to its second. The binding energy is against the layers alone on the same lattice, per area of one interface, and a spacing is between the facing planes of atoms. The potential's step is the electrostatic potential in the vacuum above less that below, and so is positive where the dipole points up. An electron's vacuum level is that much higher below than above. The polarisation is the dipole per area, which is ε₀ times the step. The moved electrons are those that cross the middle of a gap as the layers are put together.", "known_errors": ["Against measurements, r²SCAN+rVV10's mean absolute error, as a share of their mean, is 16% for the steps of BN's and four dichalcogenides' parallel stacks of 2 to 6 layers (chiefly Wang et al., arXiv:2108.07659, and Cao et al., arXiv:2407.20303; 14 values, mostly too low; 18% in changes between like cases, with 13 of 16 the right way; mark met); 0.3% for hexagonal layers' lattice constants, against their bulk crystals' (11 values, mostly too high; 2.2% in changes between like cases, with 53 of 53 the right way; mark met); 1.6% for the distances between layers' middles, against their bulk crystals' (13 values, mostly too high; 3.4% in changes between like cases, with 67 of 67 the right way; mark met). The marks are our own, and were set beforehand.", "r²SCAN+rVV10's steps are 10% off measured ones in bilayers and 20% in thicker stacks, for BN and dichalcogenides. It puts MoS₂'s above those of WS₂, MoSe₂ and WSe₂, where the one study of all four puts it lowest.", "The LDA has no long-range dispersion. Its binding energies in an early sample of bilayers differ from r²SCAN+rVV10's by 34% (144 cases, mostly below, and 50% at worst).", "Band edges and gaps weren't checked against measurements. These methods' gaps, HSE06's included, are usually under a free layer's quasiparticle gap."], "layers": [{"layer": "InSe", "structure": "of GaSe's type", "r²SCAN+rVV10": {"own_lattice_constant_A": 4.005, "strain_percent": 0.0, "size_of_its_own_step_V": 0.0}}], "each_layer_against_the_one_below": ["parallel", "parallel", "antiparallel"], "lattice_constant_A": {"r²SCAN+rVV10": 4.005, "rev-vdW-DF2": 4.035, "optB86b-vdW": 4.022, "LDA": 3.951}, "binding_energy_meV_per_A2": {"r²SCAN+rVV10": 14.86, "LDA": 10.07}, "spacings_from_the_bottom_A": {"r²SCAN+rVV10": [3.123, 3.115, 3.166], "rev-vdW-DF2": [3.009, 3.003, 3.078], "optB86b-vdW": [3.009, 3.003, 3.073], "LDA": [2.868, 2.87, 2.95]}, "potential's_step_mV": {"r²SCAN+rVV10": -0.4, "rev-vdW-DF2": -1.4, "optB86b-vdW": -1.0, "LDA": -1.6, "HSE06-D3(BJ)": -0.2}, "methods_agree_on_its_sign": "too small to tell", "polarisation_pC_per_m": {"r²SCAN+rVV10": -0.004, "rev-vdW-DF2": -0.012, "optB86b-vdW": -0.009, "LDA": -0.014, "HSE06-D3(BJ)": -0.002}, "rise_of_the_mean_potential_at_the_atoms_from_each_layer_to_the_next_mV": {"r²SCAN+rVV10": [16.1, -2.4, -13.6], "rev-vdW-DF2": [31.5, -13.1, -20.8], "rev-vdW-DF2 with spin–orbit coupling": [31.7, -13.3, -20.8], "optB86b-vdW": [30.2, -12.8, -19.6], "LDA": [37.0, -19.6, -19.3], "HSE06": [13.5, -0.4, -13.3]}, "electrons_moved_up_across_each_gap_1e12_per_cm2": {"r²SCAN+rVV10": [-0.45, 0.35, 0.1]}, "gap_eV": {"r²SCAN+rVV10": 1.181, "rev-vdW-DF2": 0.606, "rev-vdW-DF2 with spin–orbit coupling": 0.59, "optB86b-vdW": 0.681, "LDA": 0.688, "HSE06": 1.514}, "valence_and_conduction_edges_against_the_vacuum_above_eV": {"r²SCAN+rVV10": [-5.726, -4.545], "rev-vdW-DF2": [-5.639, -5.033], "rev-vdW-DF2 with spin–orbit coupling": [-5.614, -5.024], "optB86b-vdW": [-5.612, -4.931], "LDA": [-5.558, -4.87], "HSE06": [-5.933, -4.419]}, "their_places": {"r²SCAN+rVV10": ["0.11 of the way from Γ to K, with 16%, 37%, 34% and 14% on the layers from the bottom", "Γ, with 20%, 29%, 31% and 20% on the layers from the bottom"], "rev-vdW-DF2 with spin–orbit coupling": ["0.15 of the way from Γ to K, with 16%, 36%, 33% and 14% on the layers from the bottom", "Γ, with 24%, 26%, 27% and 23% on the layers from the bottom"], "HSE06": ["0.11 of the way from Γ to K, with 15%, 38%, 34% and 13% on the layers from the bottom", "Γ, with 19%, 30%, 32% and 20% on the layers from the bottom"]}, "r²SCAN+rVV10_structure": {"cell_A": [[3.4685, -2.0026, 0.0], [3.4685, 2.0026, 0.0], [0.0, 0.0, 45.0]], "fractional_positions": {"Se": "0.0000 0.0000 0.1581; 0.0000 0.0000 0.2769; 0.6667 0.6667 0.3463; 0.6667 0.6667 0.4652; 0.0000 0.0000 0.5344; 0.0000 0.0000 0.6532; 0.3333 0.3333 0.7235; 0.3333 0.3333 0.8424", "In": "0.3333 0.3333 0.1866; 0.3333 0.3333 0.2485; 0.0000 0.0000 0.3748; 0.0000 0.0000 0.4367; 0.3333 0.3333 0.5628; 0.3333 0.3333 0.6248; 0.0000 0.0000 0.7520; 0.0000 0.0000 0.8139"}}, "run_times": ["r²SCAN+rVV10 relaxation in VASP, 3 runs (4 atoms): 139 to 314 s each on 8 vCPUs (AMD EPYC, Intel Xeon).", "r²SCAN+rVV10 relaxation in VASP (16 atoms): 1,632 s on 16 vCPUs (AMD EPYC).", "r²SCAN+rVV10 single point and bands in VASP (16 atoms): 479 s on 32 vCPUs (Intel Xeon).", "rev-vdW-DF2 relaxation in VASP, 2 runs (4 atoms): 170 to 203 s each on 8 vCPUs (AMD EPYC).", "rev-vdW-DF2 relaxation in VASP (16 atoms): 473 s on 16 vCPUs (AMD EPYC).", "rev-vdW-DF2 single point and bands in VASP (16 atoms): 447 s on 16 vCPUs (AMD EPYC).", "rev-vdW-DF2 single point and bands with spin–orbit coupling in VASP (16 atoms): 1,366 s on 32 vCPUs (Intel Xeon).", "optB86b-vdW relaxation in VASP, 2 runs (4 atoms): 135 to 178 s each on 8 vCPUs (AMD EPYC).", "optB86b-vdW relaxation in VASP (16 atoms): 429 s on 16 vCPUs (Intel Xeon).", "optB86b-vdW single point and bands in VASP (16 atoms): 344 s on 16 vCPUs (AMD EPYC).", "LDA relaxation in VASP, 2 runs (4 atoms): 49 to 68 s each on 8 vCPUs (AMD EPYC).", "LDA relaxation in VASP (16 atoms): 434 s on 16 vCPUs (AMD EPYC).", "LDA single point and bands in VASP (16 atoms): 314 s on 16 vCPUs (AMD EPYC).", "r²SCAN+rVV10 single points with spin in VASP (16 atoms): 1,415 s on 16 vCPUs (AMD EPYC).", "r²SCAN+rVV10 single points of the layers, together and alone, in VASP (16 atoms): 1,119 s on 16 vCPUs (AMD EPYC).", "HSE06-D3(BJ) single point in VASP (16 atoms): 2,008 s on 32 vCPUs (Intel Xeon)."]}